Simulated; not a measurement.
{"reaction": "SbMe3 + H2O → SbMe2(OH) + CH4", "what": "Exchange of Me in trimethylantimony with H2O, in the gas", "ligands": {"Me": "methyl", "OH": "hydroxo"}, "about": "Each species is calculated as one uncharged molecule in vacuum, in its lowest form found, whatever its form in a real solid, liquid or vapour. Molecules are chosen to fill series, and some have never been made.", "series": ["Exchange of Me in MMe3 with H2O, in the gas", "Exchange of X in SbX3 with H2O, in the gas", "Exchange of Me in SbMe3 with a co-reactant, in the gas"], "method": {"program": "The DFT code, in Gaussian basis sets, with all electrons and scalar relativity (X2C).", "structures": "Shapes, conformers and spins were searched with the learned potential OrbMol-v2. The lowest few of each spin were then relaxed in PBE0-D3(BJ), which also gave the harmonic vibrations. That used x2c-TZVPPall on C and H, and the energies' basis on other atoms.", "energies": "Single points on those structures, each with a search for lower electronic states, in x2c-TZVPPall (quadruple zeta from K on) with added diffuse functions, and with no counterpoise correction. Open shells are unrestricted, and so is a singlet where that lowers it. Each species has the spin that is lowest in ωB97M-V, which is the main method. ωB97M(2) is a double hybrid.", "CCSD(T)": "On restricted Hartree–Fock orbitals, in x2c-TZVPPall, plus MP2's change on going to x2c-QZVPPall with added diffuse functions. Hf to Hg instead have cc-pwCVTZ-PP and cc-pwCVQZ-PP, with core potentials. The valence is correlated, with any shells just under it, and the rest is frozen. It isn't extrapolated to a complete basis.", "thermal_terms": "An ideal gas at 1 bar, of rigid rotors with PBE0-D3(BJ)'s unscaled harmonic vibrations. The entropy of modes under about 100 cm⁻¹ is damped by Grimme's formula. Only one conformer counts, so entropies and free energies of floppy molecules are rough. All the methods share these terms, and the spin–orbit shift.", "charges_and_bond_orders": "Intrinsic charges and spin populations come from the DFT code's own form of intrinsic atomic orbitals, and bond orders are Wiberg–Mayer indices in similar orbitals.", "spin_orbit_coupling": "Its shift is that of self-consistent two-component PBE0, in a triple-zeta basis with spin–orbit core potentials on heavy atoms. A light degenerate radical has its first-order lowering instead, and a free F, Cl or Br atom has its hydride's shift plus that lowering (an atom's from the DFT code's built-in PBE atom)."}, "check_against_measurements": "This reaction counts as unchecked, as the check had too few cases like it. On 30 measured exchange enthalpies (nearly all the mean, per ligand, of replacing all of a centre's halides, methyls or hydrides with HF or water), ωB97M-V is off by a mean of 5 kJ/mol (11%), and passes the marks that were set beforehand.", "check_of_the_search": "Of 139 random reactions that were searched again, with 2.5 times the effort and other random starts, 0 of 263 species and 2 of 32 saddles came out over 4 kJ/mol lower. The largest fall in a barrier was 41 kJ/mol (13%). The reaction enthalpies moved by a mean of 0.1 kJ/mol (0.04%). That leaves out 1 whose repeat hadn't ended.", "products_less_reactants": {"enthalpy_at_298_K_kJ_per_mol": {"ωB97M-V": -44.0, "PBE0-D3(BJ)": -38.6, "r²SCAN-D4": -50.6, "ωB97M(2)": -44.9, "CCSD(T)": -39.5}, "agreement": "The 5 values agree on its sign. They span 12 kJ/mol, or 27% of ωB97M-V's.", "its_parts_kJ_per_mol": {"ωB97M-V electronic energy": -43.8, "spin–orbit shift": 0.1, "PBE0-D3(BJ) zero-point energy": 0.4, "heating to 298 K": -0.7}, "PBE0-D3(BJ)_entropy_at_298_K_J_per_mol_K": 1, "ωB97M-V_Gibbs_energy_at_1_bar_kJ_per_mol": {"298 K": -44, "500 K": -44, "700 K": -44}, "D3(BJ)_dispersion's_part_of_PBE0's_value_kJ_per_mol": 3.5}, "barrier": {"path": "One step, in the reactant's spin, in which one molecule of the co-reactant binds to the centre, and passes a hydrogen to the leaving ligand's donor atom. No other mechanism was searched, and one may be faster. Any complex of the two reactants isn't calculated here. Where a Lewis acid meets a base such as NH3 or H2O, the barrier from their complex can be higher by 100 kJ/mol or more.", "search": "It's the lowest found in 16 tries with the learned potential OrbMol-v2, refined in PBE0-D3(BJ). Only the potential's own saddle, which lies close by, was followed downhill to both sides.", "check_against_measurements": "This kind of step is unchecked, as the check had no such case. A check on 9 measured activation energies (of β-hydride elimination from alkyls of B, Al and Ga, and of the decay of SiH4, Si2H6 and GeH4) missed its marks, as only 5 gave a saddle in PBE0. With ωB97M-V added for such saddles, 9 of the same cases give one, and ωB97M-V is off by a mean of 10 kJ/mol (6.3%), and most on Si2H6, whose saddle lies under its products. Its changes between like molecules are 83% off, and too few are clear for a verdict.", "from_the_separate_reactants_to_the_saddle_without_tunnelling": {"enthalpy_at_298_K_kJ_per_mol": {"ωB97M-V": 175.7, "PBE0-D3(BJ)": 166.7, "r²SCAN-D4": 155.3, "ωB97M(2)": 182.2, "CCSD(T)": 185.6}, "agreement": "The 5 values agree on its sign. They span 30 kJ/mol, or 17% of ωB97M-V's.", "its_parts_kJ_per_mol": {"ωB97M-V electronic energy": 186.4, "spin–orbit shift": 0.0, "PBE0-D3(BJ) zero-point energy": -5.5, "heating to 298 K": -5.1}, "PBE0-D3(BJ)_entropy_at_298_K_J_per_mol_K": -143, "ωB97M-V_Gibbs_energy_at_1_bar_kJ_per_mol": {"298 K": 218, "500 K": 247, "700 K": 276}, "D3(BJ)_dispersion's_part_of_PBE0's_value_kJ_per_mol": -7.4}, "saddle_in_PBE0-D3(BJ)": {"imaginary_wavenumber_cm⁻¹": 1053, "breaking": [{"bond": "O–H", "length_Å": 1.123, "order": 0.49}, {"bond": "Sb–C", "length_Å": 2.612, "order": 0.39}], "forming": [{"bond": "C–H", "length_Å": 1.505, "order": 0.32}, {"bond": "Sb–O", "length_Å": 2.248, "order": 0.37}], "moving_hydrogen's_intrinsic_charge_e": 0.33, "centre's_intrinsic_charge_e": 0.96, "atoms_Å": "Sb 0.000 0.000 0.000; C -0.268 -0.917 1.929; H 0.688 -0.952 2.453; H -0.621 -1.938 1.774; H -0.986 -0.359 2.525; C 0.233 2.090 1.550; H -0.858 2.058 1.561; H 0.504 3.123 1.305; H 0.587 1.857 2.558; C 1.264 -1.671 -0.604; H 2.021 -1.902 0.148; H 0.621 -2.546 -0.721; H 1.749 -1.459 -1.556; O 1.968 1.081 -0.108; H 1.357 1.613 0.671; H 2.711 0.606 0.275"}}, "rates": {"method": "Transition-state theory for this one path, with no tunnelling or recrossing, for a free precursor molecule in 100 Pa of the co-reactant. It's capped where the step or its reverse would outrun the collisions of hard spheres 5 Å across. Where the two bind by over about 90 kJ/mol, most of the precursor can be held as their complex, and reacts more slowly than this. It's the forward rate alone, in the high-pressure limit, so a small molecule at a reactor's pressure can be far slower, and a surface far faster. The rates aren't checked against measurements, and an error of 10 kJ/mol changes one 8-fold at 300 °C. The methods share their entropies, whose error can be tenfold too, and isn't in the spread.", "200 °C": {"log10_of_the_rate_per_s": {"ωB97M-V": -16.9, "PBE0-D3(BJ)": -15.9, "r²SCAN-D4": -14.6, "ωB97M(2)": -17.6, "CCSD(T)": -18.0}, "spread_across_methods_in_powers_of_ten": 3.3, "in_ωB97M-V": {"set_by": "the saddle", "ΔH_kJ_per_mol": 176, "log10_of_the_prefactor_of_exp(−ΔH/RT)_per_s": 2.6}}, "300 °C": {"log10_of_the_rate_per_s": {"ωB97M-V": -13.4, "PBE0-D3(BJ)": -12.6, "r²SCAN-D4": -11.5, "ωB97M(2)": -14.0, "CCSD(T)": -14.3}, "spread_across_methods_in_powers_of_ten": 2.8, "in_ωB97M-V": {"set_by": "the saddle", "ΔH_kJ_per_mol": 177, "log10_of_the_prefactor_of_exp(−ΔH/RT)_per_s": 2.7}}, "400 °C": {"log10_of_the_rate_per_s": {"ωB97M-V": -10.9, "PBE0-D3(BJ)": -10.2, "r²SCAN-D4": -9.4, "ωB97M(2)": -11.4, "CCSD(T)": -11.7}, "spread_across_methods_in_powers_of_ten": 2.4, "in_ωB97M-V": {"set_by": "the saddle", "ΔH_kJ_per_mol": 178, "log10_of_the_prefactor_of_exp(−ΔH/RT)_per_s": 2.9}}}, "species": [{"species": "SbMe3", "name": "trimethylantimony", "formula": "C3H9Sb", "spin": "singlet", "starts_relaxed": {"by the learned potential": 16, "by DFT, until clearly higher": 1}, "in_PBE0-D3(BJ)": {"bonds_to_the_centre": [{"ligand": "Me", "count": 3, "distances_Å": {"Sb–C": 2.156}, "bond_order": 0.95, "relaxed_force_constant_N_per_m": 210, "ligand's_intrinsic_charge_e": -0.25}], "angles_degrees": {"C–Sb–C": [95]}, "centre's_charge_e": {"intrinsic": 0.74, "Bader": 1.08}, "dipole_moment_D": 0.66, "highest_filled_level_eV": -6.41, "orbital_gap_eV": 6.23, "zero_point_energy_kJ_per_mol": 284.7, "entropy_at_298_K_J_per_mol_K": 355, "strongest_harmonic_infrared_bands_[cm⁻¹,km/mol]": [[527, 54], [827, 64], [1454, 25], [3056, 45], [3156, 43]], "atoms_Å": "Sb 0.000 0.000 0.000; C -1.309 -0.888 1.465; H -0.750 -1.105 2.375; H -1.729 -1.813 1.069; H -2.125 -0.204 1.695; C 0.855 1.424 1.374; H 0.124 2.201 1.599; H 1.731 1.889 0.924; H 1.144 0.922 2.297; C 1.568 -1.456 0.265; H 1.766 -1.599 1.327; H 1.268 -2.406 -0.179; H 2.476 -1.111 -0.230"}}, {"species": "H2O", "name": "water", "formula": "H2O", "smiles": "O", "spin": "singlet"}, {"species": "SbMe2(OH)", "name": "hydroxodimethylantimony", "formula": "C2H7OSb", "spin": "singlet", "starts_relaxed": {"by the learned potential": 24, "by DFT, until clearly higher": 2}, "in_PBE0-D3(BJ)": {"bonds_to_the_centre": [{"ligand": "Me", "count": 2, "distances_Å": {"Sb–C": 2.143}, "bond_order": 0.94, "relaxed_force_constant_N_per_m": 211, "ligand's_intrinsic_charge_e": -0.25}, {"ligand": "OH", "count": 1, "distances_Å": {"Sb–O": 1.982}, "bond_order": 0.76, "relaxed_force_constant_N_per_m": 301, "ligand's_intrinsic_charge_e": -0.49}], "angles_degrees": {"C–Sb–C": [94], "C–Sb–O": [93, 94]}, "centre's_charge_e": {"intrinsic": 0.99, "Bader": 1.34}, "dipole_moment_D": 1.26, "highest_filled_level_eV": -6.73, "orbital_gap_eV": 6.02, "zero_point_energy_kJ_per_mol": 224.3, "entropy_at_298_K_J_per_mol_K": 359, "strongest_harmonic_infrared_bands_[cm⁻¹,km/mol]": [[130, 37], [533, 51], [597, 84], [914, 96], [3918, 82]], "atoms_Å": "Sb 0.000 0.000 0.000; C 1.109 -1.823 -0.191; H 2.152 -1.612 -0.425; H 0.664 -2.405 -0.998; H 1.059 -2.388 0.741; C -1.879 -1.006 0.219; H -1.884 -1.591 1.139; H -2.693 -0.283 0.250; H -2.010 -1.668 -0.638; O -0.209 0.221 -1.958; H 0.001 1.116 -2.227"}}, {"species": "CH4", "name": "methane", "formula": "CH4", "smiles": "C", "spin": "singlet"}], "run_times": ["search over shapes, conformers and spins, with the learned potential OrbMol-v2, 4 runs (3 to 13 atoms): 13 to 61 s each on 4 vCPUs (AMD EPYC).", "PBE0-D3(BJ) relaxations and vibrations, in the DFT code, 4 runs (3 to 13 atoms): 7 to 135 s each on 4 vCPUs (AMD EPYC).", "single points in four functionals, with PBE0's charges and bond orders, in the DFT code, 4 runs (3 to 13 atoms): 13 to 88 s each on 4 vCPUs (AMD EPYC).", "PBE0 single points without and with spin–orbit coupling, in the DFT code, 5 runs (3 to 16 atoms): 3 to 12 s each on 4 vCPUs (AMD EPYC).", "CCSD(T) in a triple-zeta basis, and MP2 in a quadruple-zeta one, in the DFT code, 3 runs (11 to 16 atoms): 22 to 93 s each on 16 vCPUs (AMD EPYC).", "CCSD(T) in a triple-zeta basis, and MP2 in a quadruple-zeta one, in the DFT code, 2 runs (3 to 5 atoms): 3 to 5 s each on 4 vCPUs (AMD EPYC).", "search for the saddle point, with the learned potential OrbMol-v2 (16 atoms): 339 s on 4 vCPUs (AMD EPYC).", "PBE0-D3(BJ) saddle search and vibrations, in the DFT code (16 atoms): 90 s on 8 vCPUs (AMD EPYC).", "single points in four functionals, with PBE0's charges and bond orders, in the DFT code (16 atoms): 88 s on 8 vCPUs (AMD EPYC)."]}